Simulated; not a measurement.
{"formula": "C2H12GaN2O11P3", "space_group": "Cc", "property": "electric field gradients and quadrupole couplings", "method": {"name": "r²SCAN+rVV10", "program": "dft", "known_error": "In our tests on 74 crystals, 83 quadrupole couplings of various elements lay typically 10% from the measured ones, and within 25% four times in five, though small ones can be far off."}, "notes": ["The gradients are for atoms at rest. Vzz is the tensor's principal value of largest size. A coupling is the size of eQVzz/h, for the isotope's tabulated quadrupole moment Q (Stone, IAEA, INDC(NDS)-0833, 2021). A site's number counts its element's sites in the structure's order.", "Our tests had no ²H, and no ¹⁴N in a molecule. Where water or a CH₃, NH₃ or NH₄ group turns, a measured coupling is an average, and can be far smaller.", "The remaining notes are on the crystal's structure and ground state.", "The gap in r²SCAN+rVV10 is typically 20 to 30% too narrow, by our tests."], "caution": "Some of these results are doubtful; see the notes after them.", "structure": {"cell": {"a": 8.516, "b": 14.814, "c": 9.289, "beta": 107.51}, "sites": [["N", "4a", 0, 0.1635, 0], ["N", "4a", 0.1736, 0.253, 0.7047], ["H", "4a", 0.0263, 0.1991, 0.3648], ["H", "4a", 0.0233, 0.2114, 0.0857], ["H", "4a", 0.0855, 0.1125, 0.0364], ["H", "4a", 0.1208, 0.3154, 0.6739], ["H", "4a", 0.113, 0.2064, 0.6242], ["H", "4a", 0.1459, 0.0238, 0.3104], ["H", "4a", 0.2198, 0.284, 0.9341], ["H", "4a", 0.2553, 0.1692, 0.8942], ["H", "4a", 0.2933, 0.2563, 0.7011], ["H", "4a", 0.3853, 0.3631, 0.4906], ["H", "4a", 0.4193, 0.2383, 0.332], ["H", "4a", 0.4492, 0.348, 0.2668], ["Ga", "4a", 0.1699, 0.4907, 0.5605], ["C", "4a", 0.1732, 0.2271, 0.8589], ["C", "4a", 0.4997, 0.2976, 0.3538], ["P", "4a", 0.0737, 0.3663, 0.275], ["P", "4a", 0.4128, 0.0347, 0.2385], ["P", "4a", 0.436, 0.4389, 0.8865], ["O", "4a", 0.0175, 0.2696, 0.2386], ["O", "4a", 0.032, 0.4414, 0.8922], ["O", "4a", 0.0788, -0.002, 0.3767], ["O", "4a", 0.1605, 0.3768, 0.4442], ["O", "4a", 0.1805, 0.4017, 0.1828], ["O", "4a", 0.2395, 0.0659, 0.2155], ["O", "4a", 0.3161, 0.4221, 0.7312], ["O", "4a", 0.3691, 0.4759, 1.0071], ["O", "4a", 0.4067, 0.0757, 0.7333], ["O", "4a", 0.4809, 0.0643, 0.1114], ["O", "4a", 0.5145, 0.3436, 0.9457]], "relaxed_in": "r²SCAN+rVV10", "starting_structure": "a measured one from the Crystallography Open Database"}, "values": {"sites": {"N1": {"Vzz_1e21_V_per_m2": 2.93, "asymmetry": 0.25, "isotope": "14N", "quadrupole_coupling_size_MHz": 1.45, "highest_NQR_line_MHz": 1.18}, "N2": {"Vzz_1e21_V_per_m2": 2.29, "asymmetry": 0.33, "isotope": "14N", "quadrupole_coupling_size_MHz": 1.13, "highest_NQR_line_MHz": 0.943}, "H1": {"Vzz_1e21_V_per_m2": 2.4, "asymmetry": 0.15, "isotope": "2H", "quadrupole_coupling_size_MHz": 0.166, "highest_NQR_line_MHz": 0.13}, "H2": {"Vzz_1e21_V_per_m2": 2.39, "asymmetry": 0.04, "isotope": "2H", "quadrupole_coupling_size_MHz": 0.165, "highest_NQR_line_MHz": 0.126}, "H3": {"Vzz_1e21_V_per_m2": 2.74, "asymmetry": 0.07, "isotope": "2H", "quadrupole_coupling_size_MHz": 0.189, "highest_NQR_line_MHz": 0.145}, "H4": {"Vzz_1e21_V_per_m2": 2.88, "asymmetry": 0.04, "isotope": "2H", "quadrupole_coupling_size_MHz": 0.199, "highest_NQR_line_MHz": 0.151}, "H5": {"Vzz_1e21_V_per_m2": 2.61, "asymmetry": 0.04, "isotope": "2H", "quadrupole_coupling_size_MHz": 0.18, "highest_NQR_line_MHz": 0.137}, "H6": {"Vzz_1e21_V_per_m2": 1.93, "asymmetry": 0.19, "isotope": "2H", "quadrupole_coupling_size_MHz": 0.133, "highest_NQR_line_MHz": 0.107}, "H7": {"Vzz_1e21_V_per_m2": 2.64, "asymmetry": 0.08, "isotope": "2H", "quadrupole_coupling_size_MHz": 0.183, "highest_NQR_line_MHz": 0.141}, "H8": {"Vzz_1e21_V_per_m2": 2.58, "asymmetry": 0.08, "isotope": "2H", "quadrupole_coupling_size_MHz": 0.178, "highest_NQR_line_MHz": 0.137}, "H9": {"Vzz_1e21_V_per_m2": 2.77, "asymmetry": 0.05, "isotope": "2H", "quadrupole_coupling_size_MHz": 0.191, "highest_NQR_line_MHz": 0.146}, "H10": {"Vzz_1e21_V_per_m2": 2.72, "asymmetry": 0.05, "isotope": "2H", "quadrupole_coupling_size_MHz": 0.188, "highest_NQR_line_MHz": 0.144}, "H11": {"Vzz_1e21_V_per_m2": 2.61, "asymmetry": 0.09, "isotope": "2H", "quadrupole_coupling_size_MHz": 0.181, "highest_NQR_line_MHz": 0.139}, "H12": {"Vzz_1e21_V_per_m2": 2.6, "asymmetry": 0.09, "isotope": "2H", "quadrupole_coupling_size_MHz": 0.18, "highest_NQR_line_MHz": 0.139}, "Ga": {"Vzz_1e21_V_per_m2": -1.11, "asymmetry": 0.99, "isotope": "69Ga", "quadrupole_coupling_size_MHz": 4.57, "highest_NQR_line_MHz": 2.64}, "C1": {"Vzz_1e21_V_per_m2": 3.74, "asymmetry": 0.32}, "C2": {"Vzz_1e21_V_per_m2": 3.4, "asymmetry": 0.43}, "P1": {"Vzz_1e21_V_per_m2": 4.82, "asymmetry": 0.29}, "P2": {"Vzz_1e21_V_per_m2": 6.63, "asymmetry": 0.42}, "P3": {"Vzz_1e21_V_per_m2": 3.14, "asymmetry": 0.7}, "O1": {"Vzz_1e21_V_per_m2": 8.31, "asymmetry": 0.07, "isotope": "17O", "quadrupole_coupling_size_MHz": 5.14, "highest_NQR_line_MHz": 1.54}, "O2": {"Vzz_1e21_V_per_m2": 9.99, "asymmetry": 0.48, "isotope": "17O", "quadrupole_coupling_size_MHz": 6.18, "highest_NQR_line_MHz": 1.78}, "O3": {"Vzz_1e21_V_per_m2": 11.0, "asymmetry": 0.84, "isotope": "17O", "quadrupole_coupling_size_MHz": 6.81, "highest_NQR_line_MHz": 1.85}, "O4": {"Vzz_1e21_V_per_m2": 8.94, "asymmetry": 0.59, "isotope": "17O", "quadrupole_coupling_size_MHz": 5.53, "highest_NQR_line_MHz": 1.57}, "O5": {"Vzz_1e21_V_per_m2": 9.98, "asymmetry": 0.45, "isotope": "17O", "quadrupole_coupling_size_MHz": 6.18, "highest_NQR_line_MHz": 1.79}, "O6": {"Vzz_1e21_V_per_m2": 8.18, "asymmetry": 0.4, "isotope": "17O", "quadrupole_coupling_size_MHz": 5.06, "highest_NQR_line_MHz": 1.47}, "O7": {"Vzz_1e21_V_per_m2": 10.1, "asymmetry": 0.29, "isotope": "17O", "quadrupole_coupling_size_MHz": 6.27, "highest_NQR_line_MHz": 1.85}, "O8": {"Vzz_1e21_V_per_m2": 10.7, "asymmetry": 0.12, "isotope": "17O", "quadrupole_coupling_size_MHz": 6.6, "highest_NQR_line_MHz": 1.97}, "O9": {"Vzz_1e21_V_per_m2": 11.7, "asymmetry": 0.72, "isotope": "17O", "quadrupole_coupling_size_MHz": 7.22, "highest_NQR_line_MHz": 2.0}, "O10": {"Vzz_1e21_V_per_m2": 9.11, "asymmetry": 0.56, "isotope": "17O", "quadrupole_coupling_size_MHz": 5.64, "highest_NQR_line_MHz": 1.6}, "O11": {"Vzz_1e21_V_per_m2": 11.2, "asymmetry": 0.91, "isotope": "17O", "quadrupole_coupling_size_MHz": 6.95, "highest_NQR_line_MHz": 1.87}}}, "ground_state": {"method": "r²SCAN+rVV10", "program": "dft", "energy_above_hull_meV_per_atom": 28, "magnetic_order": "none"}, "notes_on_the_results": {"notes": ["By Löwdin's projections, Ga's p orbital along the axis of Vzz holds 0.42 electrons, and the two across it 0.42 each on average. These counts move charge from anions to cations, so they compare only between sites with like neighbours, and to about 0.03 electron. In our tests an imbalance of under 0.2 electron followed the gradient poorly.", "Where the asymmetry is near 1, Vzz's sign and axis say little."]}, "run_times": {"this_property": ["r²SCAN+rVV10 single point with electric field gradients (62 atoms, 80 k-points): 39 s on 16 vCPUs (AMD EPYC).", "r²SCAN+rVV10 single point (62 atoms, 80 k-points): 45 s on 16 vCPUs (AMD EPYC).", "Together these used 22 vCPU-minutes."]}}